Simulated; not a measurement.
{"property": "capture of carriers at a defect's level", "host": "α-quartz SiO₂", "formula": "SiO2", "space_group": "P3_221", "defect": "N on a site of O next to S on a site of O", "symbol": "N_O–S_O", "level": "(+1/0)", "series": ["Capture at the levels of N_O–S_O in α-quartz SiO₂", "Capture at the (+1/0) level of N_O in α-quartz SiO₂, alone and with a neighbouring defect", "Capture at the (+1/0) level of S_O in α-quartz SiO₂, alone and with a neighbouring defect"], "method": "Every value is calculated by DFT, and not measured, in our plane-wave PAW DFT code. Each is under its method's name: the screened hybrid HSE06; DD-r²SCAN, which is r²SCAN with a share of 1/ε∞ = 0.417 of unscreened exact exchange; the middle-range hybrid HISS; or plain r²SCAN, whose gap is too narrow. The cell has 144 sites, on r²SCAN's lattice, with one mean-value k-point and smooth cutoffs centred on 510 eV (HSE06 and HISS) and 540 eV (DD-r²SCAN and r²SCAN). Each charge's start came from a search of many sites, shapes and spins in r²SCAN and HSE06, on an earlier build. HSE06 relaxed those starts. To find two states that a downhill path joins, one charge's structure is then given the other charge and relaxed. Each method relaxed both states at those spins, and followed each along the line through the minima, with closed shells kept unpolarised. Lower electronic states were searched for at both minima's structures, and not at the other points. The points take a looser SCF tolerance than the default, which moved a test's energy by under 0.2 meV. Where the carrier leaves its orbital on the defect, the difference of the two curves is extended as a straight line. Levels have Kumagai and Oba's correction (Phys. Rev. B 89, 195205), and count from that method's own band edges. The ions beyond the cell are added, as a second vibration that a point charge displaces, to the relaxation energies, Huang–Rhys factors, light, barriers and cross-sections. Cross-sections follow Alkauskas, Yan and Van de Walle (Phys. Rev. B 90, 075202), on each method's anharmonic curves. All take HSE06's electron–phonon coupling with the bands within 26 meV of the edge, uncorrected for the cell's charge, and a point charge's Sommerfeld factor at HSE06's harmonic mean mass. That analysis is by our own code. There is no spin–orbit coupling, dispersion term, vibrational entropy or narrowing of the gap by vibrations.", "lab_check": {"result": "This kind missed most of the marks that were set before it was compared with measurements. Only its levels passed. The figures are HSE06's, mostly for Si, Ge and GaN, and no gate oxide or silicon nitride was checked.", "levels": "Passed in HSE06 and DD-r²SCAN, and missed in the other two. 55 of 57 were found, and missed by 0.13 eV on average (10% of the gap), and by up to 0.67. DD-r²SCAN's missed by 0.13, HISS's by 0.18 and r²SCAN's by 0.28. Differences within a host missed by 0.14 eV, which is 90% of their mean size, though those over 0.2 eV had the right sign in 93% of pairs. The only three in oxides (Ga₂O₃ and ZnO) were all about 0.4 eV too shallow (34 to 71% of their depth). HSE06's gaps of GaN and AlN are 8% too narrow, and the other hybrids' 5 to 16% too wide. Oxides' gaps may be further off.", "relaxation_energies": "Missed. 20 were too large by 0.17 eV on average (53% of the measured mean), as an offset and not a factor, and the other hybrids' were larger still. In GaN about 0.07 eV of that comes from how the measured ones are defined. Changes within a host were good to 28%, and those over 0.1 eV had the right sign in 96% of pairs. Ten phonon energies were 37% too low, largely as they leave out the ions beyond the cell.", "light": "Missed. All 16 energies were too low, by 0.45 eV on average (17%; DD-r²SCAN's missed by 12% and HISS's by 11%) and by up to 1.3 in ZnO, though changes over 0.2 eV within a host all had the right sign. Ten widths in GaN were within 11% on average, but their order was unreliable.", "cross_sections": "Missed badly. 30 of 44 got a value. The 16 that release under three times their relaxation energy were off by a median factor of 10, and by up to 10⁵. The other 14 were off by a median factor of about 6,000, and by up to 10¹⁰ or more, nearly all too low, as were all 7 at attractive centres.", "barriers": "Missed. The cross-sections' own had a value for only 11, which missed by 0.02 eV on average, or as much as their size. Of the 16 classical barriers on the curves, 8 were under 0.1 eV, and the rest were 0.12 to 2.3 eV. So a high barrier or a small cross-section here doesn't show that the real capture is slow."}, "known_error": "A random sample, of 69 levels of 25 defects, was repeated in HSE06 in a cell about twice as large, at one k-point. In gaps over 2 eV the levels moved by 0.3% of the gap on average, the relaxation energies by 1.5% of their mean and the barriers by 5% of theirs. In narrower gaps those were 1.3%, 7% and 27%, the last mostly in a few cases. Cross-sections typically moved under twofold, but at worst by over 10⁵ (in Ge). By the later, fuller set of those repeats, about one in nine distances between the minima, and one in seven Huang–Rhys factors, moved by 10% or more. Searching 26 crossings in all coordinates changed their barriers by about 20% of their mean, and lowered 5 by over 0.1 eV. In a small cell, VASP's HSE06 repeated 172 sums of the two relaxation energies to 0.3% of their mean in the wider gaps, and to 0.5% in the narrower. In one more it ended in another electronic state, and was 55% higher. A barrier that rests on an extended curve is rough. Searching 61 defects again, with three times the random moves, found a lower state at 7 of their 183 stable charges (4%).", "definitions": "Q is the mass-weighted distance along the straight line from the higher charge's minimum (x = 0) to the lower's (x = 1). A charge's relaxation energy is its energy at the other's structure above its own minimum. Its phonon energy is from the cell's curvature along Q about that minimum, and its Huang–Rhys factor counts the phonons in its relaxation. A barrier on the curves is the least classical energy at which the two states meet, with the carrier at its band's edge. Tunnelling or a crossing off the line can make a real activation energy far lower, and a repulsive centre's field adds to it. Marcus's is (released − λ)²/4λ, for the mean relaxation energy λ, where the two are within twofold. A capture is inverted if it releases more than the final charge's relaxation energy. Light's energies are vertical ones, between the level and that band's edge. They're given where they lie in the gap and both charges keep the carrier on the defect, and don't show that it glows. A width is at half height, for a Gaussian. It takes one vibration along the line for all those in the cell, and so is narrower than they would give wherever soft and stiff ones both take part. A cross-section is for direct capture by many phonons alone, into one final structure, and is the coefficient over √(3kT/m), with the density-of-states mass. It leaves out capture through excited or hydrogen-like states, other vibrations, Auger capture and light, so a real one can be far larger. The carrier is taken to be in its band, though many oxides trap holes by themselves. A host's atom between the sites, with an empty site beside it, has sometimes just swung aside by about 1 Å, with its bonds whole. A small v is a vacancy.", "notes_with_values_in_HSE06_unless_they_name_another_method": ["Some of these results are doubtful; see the notes after them."], "band_gap_eV": {"HSE06": 7.82, "DD-r²SCAN": 10.58, "HISS": 8.97, "r²SCAN": 6.61}, "level_above_valence_band_eV": {"HSE06": 3.22, "DD-r²SCAN": 4.55, "HISS": 3.8, "r²SCAN": 2.15}, "distance_between_the_minima_u½Å": {"HSE06": 7.88, "DD-r²SCAN": 9.28, "HISS": 8.94, "r²SCAN": 7.65}, "longest_move_of_an_atom_Å": {"HSE06": 0.93, "DD-r²SCAN": 1.02, "HISS": 1.01, "r²SCAN": 0.91}, "part_of_each_relaxation_energy_from_ions_beyond_the_cell_eV": 0.33, "states": [{"charge": 1, "net_spin_μB": 0, "structure_in_HSE06": "One N lies between the sites, with 1 S at 1.73 Å and 2 Si at 1.76 to 1.78 Å. One S lies 0.89 Å from a 2-fold site of O, with 1 N at 1.73 Å and 2 Si at 2.19 to 2.30 Å. A 2-fold site of O is empty, 1.08 Å from the N and 2.71 Å from the S. Those two atoms are 1.73 Å apart.", "relaxation_energy_eV": {"HSE06": 3.19, "DD-r²SCAN": 3.78, "HISS": 3.73, "r²SCAN": 2.63}, "phonon_energy_meV": {"HSE06": 38, "DD-r²SCAN": 38, "HISS": 39, "r²SCAN": 37}, "Huang_Rhys_factor": {"HSE06": 78.0, "DD-r²SCAN": 92.0, "HISS": 90.0, "r²SCAN": 64.0}}, {"charge": 0, "net_spin_μB": 1, "structure_in_HSE06": "One N lies on a 2-fold site of O, with 2 Si at 1.70 Å. One S lies 0.63 Å from a 2-fold site of O, with 2 Si at 2.10 Å. Those two atoms are 2.79 Å apart.", "relaxation_energy_eV": {"HSE06": 2.95, "DD-r²SCAN": 3.4, "HISS": 3.27, "r²SCAN": 2.96}, "phonon_energy_meV": {"HSE06": 16, "DD-r²SCAN": 17, "HISS": 17, "r²SCAN": 17}, "Huang_Rhys_factor": {"HSE06": 160.0, "DD-r²SCAN": 180.0, "HISS": 180.0, "r²SCAN": 160.0}}], "electron_capture": {"reaction": "N_O–S_O(+1) + e⁻ → N_O–S_O(0)", "centre": "attractive", "energy_released_eV": {"HSE06": 4.61, "DD-r²SCAN": 6.03, "HISS": 5.18, "r²SCAN": 4.45}, "barrier_rests_on_an_extended_curve_in": "DD-r²SCAN", "Marcus's_barrier_eV": {"HSE06": 0.19, "DD-r²SCAN": 0.42, "HISS": 0.2, "r²SCAN": 0.25}, "emitted_light_eV": {"HSE06": 1.66, "DD-r²SCAN": 2.63, "HISS": 1.91, "r²SCAN": 1.49}, "its_width_at_0_K_eV": {"HSE06": 0.69, "DD-r²SCAN": 0.7, "HISS": 0.7, "r²SCAN": 0.7}, "absorbed_light_that_frees_the_carrier_eV": {"HSE06": 7.8, "DD-r²SCAN": 9.81, "HISS": 8.91}, "doubts_on_the_cross_section": "In HSE06, HISS and r²SCAN the curves cross close to the minimum at which the coupling was taken, where a coupling that is linear in the move vanishes, so the cross-section may be off tenfold or more, mostly by being too small. An attractive centre often captures much faster through its hydrogen-like states.", "direct_multiphonon_cross_section_at_300_K_cm²": {"HSE06": 4.6e-18, "DD-r²SCAN": 4.1e-23, "HISS": 3.6e-19, "r²SCAN": 2.7e-17}, "its_range_among_the_hybrids_in_decades": 5.0, "in_HSE06": {"coupling_eV_per_u½Å": 0.085, "coupling_taken_at": "N_O–S_O(+1)", "Sommerfeld_factor_at_300_K": 25.0, "coefficient_at_300_K_cm³_per_s": 7.7e-11, "cross_section_cm²": {"150 K": 2.6e-18, "450 K": 1.1e-17}, "its_activation_energy_near_300_K_eV": 0.04}}, "hole_capture": {"reaction": "N_O–S_O(0) + h⁺ → N_O–S_O(+1)", "centre": "neutral", "energy_released_eV": {"HSE06": 3.22, "DD-r²SCAN": 4.55, "HISS": 3.8, "r²SCAN": 2.15}, "barrier_on_the_curves_eV": {"HSE06": 0.0, "HISS": 0.0, "r²SCAN": 0.06}, "Marcus's_barrier_eV": {"HSE06": 0.0, "DD-r²SCAN": 0.06, "HISS": 0.01, "r²SCAN": 0.04}, "emitted_light_eV": {"DD-r²SCAN": 0.77, "HISS": 0.07}, "its_width_at_0_K_eV": {"DD-r²SCAN": 0.55}, "absorbed_light_that_frees_the_carrier_eV": {"HSE06": 6.16, "DD-r²SCAN": 7.95, "HISS": 7.06, "r²SCAN": 5.11}, "doubts_on_the_cross_section": "The coupling along the line is very weak, as it is where symmetry forbids it, so other vibrations, or a band just past the edge, may carry the capture.", "direct_multiphonon_cross_section_at_300_K_cm²": {"HSE06": 1.3e-15, "DD-r²SCAN": 5.8e-17, "HISS": 1.6e-15, "r²SCAN": 2.2e-16}, "its_range_among_the_hybrids_in_decades": 1.4, "in_HSE06": {"coupling_eV_per_u½Å": 0.0022, "coupling_taken_at": "N_O–S_O(+1)", "Sommerfeld_factor_at_300_K": 1.0, "coefficient_at_300_K_cm³_per_s": 7.2e-09, "cross_section_cm²": {"150 K": 2e-15, "450 K": 9.3e-16}, "its_activation_energy_near_300_K_eV": -0.02}}, "agreement_between_methods": {"the_level_lies": {"in the gap's lower half": "HSE06, DD-r²SCAN, HISS and r²SCAN"}, "the_lower_barrier_on_the_curves_is": {"the hole's": "HSE06, DD-r²SCAN, HISS and r²SCAN"}, "the_electron's_capture_is": {"inverted": "HSE06, DD-r²SCAN, HISS and r²SCAN"}, "the_hole's_capture_is": {"inverted": "HSE06, DD-r²SCAN and HISS", "not inverted": "r²SCAN"}, "range_of_λ_among_the_hybrids_as_percent_of_its_mean": 15}, "atoms_in_HSE06": {"orbital_that_takes_the_carrier": "By Löwdin's projections at x = 0.5 and one k-point, which can make like atoms differ, it has 46% on N1 (mostly p) and 38% on S1 (mostly p), and 0% on the half of the atoms that is furthest from the defect.", "bonds_and_near_distances_that_change_most_Å_from_+1_to_0": ["N1–S1 1.727 → 2.792", "Si4–S1 2.298 → 2.097", "Si3–S1 2.190 → 2.098", "Si1–N1 1.775 → 1.703", "Si2–N1 1.764 → 1.699", "Si5–O1 1.642 → 1.610"], "columns": "atom | place at x = 0, in Å from the defect's middle | move to x = 1, in Å | moments at x = 0 and 1, in μB | Bader charges likewise", "nearest_atoms": ["N1 | 0.17 -0.16 -0.23 | 0.80 0.46 -0.09 | 0.00 0.69 | -1.84 -1.69", "S1 | -1.27 -0.15 0.73 | -0.32 -0.13 -0.09 | 0.00 0.11 | -0.42 -1.36", "Si1 | -0.09 0.90 -1.63 | 0.23 0.07 -0.01 | 0.00 0.05 | 3.31 3.31", "Si2 | 1.41 -1.31 0.25 | 0.25 0.15 -0.05 | 0.00 0.06 | 3.30 3.31", "Si3 | -0.59 -1.53 2.29 | -0.03 0.09 -0.19 | 0.00 0.01 | 3.25 3.24", "O1 | 1.19 1.48 -2.43 | 0.02 0.07 -0.28 | 0.00 0.02 | -1.67 -1.67", "Si4 | -3.27 -0.98 -0.03 | -0.17 -0.11 0.10 | 0.00 0.02 | 3.22 3.24", "O2 | 2.81 -0.76 0.82 | 0.34 -0.13 -0.06 | 0.00 0.01 | -1.67 -1.67", "O3 | -3.80 0.36 -0.69 | -0.32 -0.15 0.12 | 0.00 0.00 | -1.67 -1.68", "Si5 | 1.61 2.83 -3.26 | 0.04 0.09 -0.16 | 0.00 0.00 | 3.35 3.35"]}, "curves_in_HSE06": {"columns": "x | Q in u½Å | the cell's energy in eV above its own minimum, of N_O–S_O(+1) | of N_O–S_O(0). Brackets mark a point that the curve leaves out, as one charge's electrons are changing their state there or before it, and a dash one that wasn't obtained.", "points": ["-0.40 | -3.16 | 2.621 | –", "-0.31 | -2.43 | 1.428 | (5.559)", "-0.22 | -1.70 | 0.630 | 4.520", "-0.13 | -1.04 | 0.214 | 3.691", "0.00 | 0.00 | 0.000 | 2.613", "0.12 | 0.98 | 0.138 | 1.830", "0.25 | 1.97 | 0.463 | 1.239", "0.38 | 2.95 | 0.877 | 0.804", "0.50 | 3.94 | 1.315 | 0.490", "0.62 | 4.92 | 1.743 | 0.268", "0.75 | 5.91 | 2.143 | 0.118", "0.88 | 6.89 | 2.514 | 0.030", "1.00 | 7.88 | 2.862 | 0.000", "1.27 | 10.02 | 3.591 | 0.157", "1.52 | 11.99 | 4.382 | 0.645", "1.74 | 13.71 | (5.299) | 1.434", "1.96 | 15.42 | – | 2.626"]}, "host_crystal": {"primitive_cell_Å": ["4.9192 0.0000 0.0000", "-2.4596 4.2602 0.0000", "0.0000 0.0000 5.4160"], "supercell_matrix": [[-2, 1, 0], [-2, -3, 0], [2, 1, 2]], "nearest_image_Å": 13, "means_over_directions_in_r²SCAN": {"optical_permittivity": 2.4, "static_permittivity": 4.5, "mean_longitudinal_optical_phonon_meV": 124}, "masses_of_one_band_and_valley_in_HSE06": {"electron": {"density_of_states": 0.49, "harmonic_mean": 0.49}, "hole": {"density_of_states": 4.2, "harmonic_mean": 3.0}}}, "notes_on_the_results": {"notes_with_values_in_HSE06_unless_they_name_another_method": ["In N_O–S_O(+1), N has left its site.", "At the other charge's structure N_O–S_O(+1) has a lower electronic state than the one whose values are given: by 0.54 eV in HSE06 (net spin 2 μB), 1.26 eV in DD-r²SCAN (net spin 0 μB), 0.99 eV in HISS (net spin 0 μB) and 0.45 eV in r²SCAN (net spin 2 μB).", "This N_O–S_O(0) lies 0.04 eV above the lowest that was found at that charge. The level between the two charges' lowest states is at 3.17 eV from the valence band's edge.", "In HSE06, DD-r²SCAN, HISS and r²SCAN an atom moves by over 0.6 Å, so one straight vibration describes the change only roughly.", "A level that involves a strongly relaxed state can depend on the cell. "]}, "run_times": ["HSE06 relaxation and search for lower electronic states in our DFT code, 3 runs (144 atoms): 20 to 32 s each on one H100.", "HSE06 in our DFT code: both charges' relaxations, the points of both curves, and the searches for lower electronic states (144 atoms): 183 s on one H100.", "HSE06 relaxation of the perfect supercell, and band edges in the primitive cell, in our DFT code (144 atoms): 15 s on one H200.", "HSE06 electron–phonon couplings with the band edges in our DFT code (144 atoms): 53 s on one H100.", "DD-r²SCAN in our DFT code: both charges' relaxations, the points of both curves, and the searches for lower electronic states (144 atoms): 346 s on one H100.", "DD-r²SCAN relaxation of the perfect supercell, and band edges in the primitive cell, in our DFT code (144 atoms): 14 s on one H200.", "HISS in our DFT code: both charges' relaxations, the points of both curves, and the searches for lower electronic states (144 atoms): 353 s on one H100.", "HISS relaxation of the perfect supercell, and band edges in the primitive cell, in our DFT code (144 atoms): 24 s on one H200.", "r²SCAN in our DFT code: both charges' relaxations, the points of both curves, and the searches for lower electronic states (144 atoms): 791 s on 32 vCPUs (AMD EPYC 9755).", "r²SCAN relaxation of the perfect supercell, and band edges in the primitive cell, in our DFT code (144 atoms): 10 s on 32 vCPUs (AMD EPYC)."]}